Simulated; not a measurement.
{"formula": "Ag(AsF6)2", "space_group": "P-1", "property": "Raman spectrum", "method": {"name": "harmonic modes at Γ, from force constants by displacements in r²SCAN+rVV10, and Raman tensors by perturbation theory in PBEsol, with Placzek's formula for a powder's areas at 532 nm and 300 K, off resonance", "program": "The DFT code, with our own scripts for the modes, their symmetries and their areas", "known_error": "In our tests on 11 magnets with a gap, ten of them with a U, half of 62 measured Raman lines were met within 1.2%, and nine in ten within 3.8%."}, "notes": ["Strongest means of largest area. Widths aren't calculated, and a narrow line may stand taller.", "At third order the DFT code takes a magnet only in a GGA without a U, whose gap is usually far too narrow, and the response may then be several times too large. So the lines' areas, the permittivity and any longitudinal frequency are unsettled, and nothing that rests on them counts as a value.", "Only a few kinds of bond are examined in naming a mode's motion, so it may also stretch others.", "Scattering by magnons is left out.", "The remaining notes are on the crystal's structure and ground state.", "Without a U, the gap in r²SCAN+rVV10 of a compound with moments on an open d shell can be several times too narrow.", "r²SCAN+rVV10 can choose the wrong magnetic order, or give one to a crystal that really has none."], "caution": "Some of these results are doubtful; see the notes after them.", "structure": {"cell": {"a": 4.98, "b": 5.142, "c": 8.286, "alpha": 75.84, "beta": 88.8, "gamma": 67.5}, "sites": [["Ag", "1a", 0, 0, 0], ["As", "2i", 0.2451, 0.5225, 0.7332], ["F", "2i", 0.1174, 0.271, 0.2671], ["F", "2i", 0.1862, 0.2899, 0.6383], ["F", "2i", 0.2154, 0.2889, 0.9359], ["F", "2i", 0.2946, 0.7476, 0.5606], ["F", "2i", 0.3119, 0.7319, 0.8654], ["F", "2i", 0.3842, 0.688, 0.2285]], "relaxed_in": "r²SCAN+rVV10", "starting_structure": "a guess, made by putting other elements into another crystal's structure, and relaxing or resizing it with learned potentials"}, "values": {"lines_allowed_by_symmetry": 21, "strongest_line_cm-1": null, "strongest_line_percent_of_area": null, "strongest_line_efficiency_1e-9_per_cm_per_sr": null, "total_efficiency_1e-9_per_cm_per_sr": null, "lines": [{"frequency_cm-1": 62, "symmetry": "Ag", "area_percent_of_strongest": null, "kinetic_energy_and_motion": "F 68%, As 32%; shifts AsF₆ groups"}, {"frequency_cm-1": 79, "symmetry": "Ag", "area_percent_of_strongest": null, "kinetic_energy_and_motion": "F 65%, As 35%; shifts AsF₆ groups"}, {"frequency_cm-1": 93, "symmetry": "Ag", "area_percent_of_strongest": null, "kinetic_energy_and_motion": "F 71%, As 29%; shifts AsF₆ groups"}, {"frequency_cm-1": 99, "symmetry": "Ag", "area_percent_of_strongest": null, "kinetic_energy_and_motion": "F 93%; turns AsF₆ groups"}, {"frequency_cm-1": 126, "symmetry": "Ag", "area_percent_of_strongest": null, "kinetic_energy_and_motion": "F 94%; turns AsF₆ groups"}, {"frequency_cm-1": 165, "symmetry": "Ag", "area_percent_of_strongest": null, "kinetic_energy_and_motion": "F 88%; turns AsF₆ groups"}, {"frequency_cm-1": 232, "symmetry": "Ag", "area_percent_of_strongest": null, "kinetic_energy_and_motion": "F 100%; bends AsF₆ groups"}, {"frequency_cm-1": 250, "symmetry": "Ag", "area_percent_of_strongest": null, "kinetic_energy_and_motion": "F 99%; bends AsF₆ groups"}, {"frequency_cm-1": 256, "symmetry": "Ag", "area_percent_of_strongest": null, "kinetic_energy_and_motion": "F 96%; bends AsF₆ groups"}, {"frequency_cm-1": 308, "symmetry": "Ag", "area_percent_of_strongest": null, "kinetic_energy_and_motion": "F 64%, As 36%; bends AsF₆ groups"}, {"frequency_cm-1": 357, "symmetry": "Ag", "area_percent_of_strongest": null, "kinetic_energy_and_motion": "F 95%; bends AsF₆ groups"}, {"frequency_cm-1": 361, "symmetry": "Ag", "area_percent_of_strongest": null, "kinetic_energy_and_motion": "F 96%; bends AsF₆ groups"}, {"frequency_cm-1": 365, "symmetry": "Ag", "area_percent_of_strongest": null, "kinetic_energy_and_motion": "F 85%, As 15%; bends AsF₆ groups"}, {"frequency_cm-1": 399, "symmetry": "Ag", "area_percent_of_strongest": null, "kinetic_energy_and_motion": "F 87%; bends AsF₆ groups"}, {"frequency_cm-1": 412, "symmetry": "Ag", "area_percent_of_strongest": null, "kinetic_energy_and_motion": "F 78%, As 22%; bends AsF₆ groups"}, {"frequency_cm-1": 430, "symmetry": "Ag", "area_percent_of_strongest": null, "kinetic_energy_and_motion": "F 98%; stretches As–F antisymmetrically"}, {"frequency_cm-1": 520, "symmetry": "Ag", "area_percent_of_strongest": null, "kinetic_energy_and_motion": "F 98%; stretches As–F antisymmetrically"}, {"frequency_cm-1": 655, "symmetry": "Ag", "area_percent_of_strongest": null, "kinetic_energy_and_motion": "F 94%; stretches As–F"}, {"frequency_cm-1": 717, "symmetry": "Ag", "area_percent_of_strongest": null, "kinetic_energy_and_motion": "F 74%, As 26%; stretches As–F antisymmetrically"}, {"frequency_cm-1": 731, "symmetry": "Ag", "area_percent_of_strongest": null, "kinetic_energy_and_motion": "F 79%, As 21%; stretches As–F antisymmetrically"}, {"frequency_cm-1": 764, "symmetry": "Ag", "area_percent_of_strongest": null, "kinetic_energy_and_motion": "F 78%, As 22%; stretches As–F antisymmetrically"}], "optical_modes_by_where_symmetry_allows_them": {"Raman": "21Ag", "infrared": "21Au"}, "mean_electronic_permittivity_in_PBEsol": null}, "ground_state": {"method": "r²SCAN+rVV10", "program": "dft", "energy_above_hull_meV_per_atom": 0, "magnetic_order": "ferromagnetic", "kind_of_order_is_decided_in_this_method": false}, "notes_on_the_results": {"notes": ["By the unsettled areas, the line of largest area, at 520 cm⁻¹ and of symmetry Ag, has an efficiency of 1090 × 10⁻⁹ per cm and steradian, and 31% of the area of all the lines. Together, they have 3472 × 10⁻⁹ per cm and steradian.", "In the vibration at 520 cm⁻¹, with the largest move of an atom taken as 0.1 Å, the first-order changes of length include −0.08 to +0.11 Å for As–F (1.69 to 1.85 Å long, and changing most at 1.83) and −0.08 to +0.06 Å for Ag–F (2.11 to 2.48 Å long, and changing most at 2.11).", "For the three strongest lines by the unsettled areas, the sites with at least 15% of the kinetic energy are: F5 (36%), F3 (31%) and F6 (21%) in the Ag line at 520 cm⁻¹; As (36%) and F3 (19%) in the Ag line at 308 cm⁻¹; F4 (31%) and F5 (18%) in the Ag line at 165 cm⁻¹. An element's sites are numbered in the structure's order.", "With a least direct gap of only 0.68 eV in PBEsol, the Raman strengths are rough, and in our test a gap of 1.2 eV gave ZnO the wrong strongest line. They grow fast as a gap narrows, so any error in the gap shows in them, and a laser of 2.33 eV that is near the real gap, or above it, gives other strengths, by resonance.", "A separate calculation of its harmonic spectrum, by frozen waves, found no imaginary mode at its own wavevectors.", "The remaining notes are on the crystal's structure and ground state.", "The magnetic order is undecided, since the lowest states are too close to rank with confidence."]}, "run_times": {"this_property": ["r²SCAN+rVV10 finite-difference Γ-point phonons with their ground state (15 atoms, 140 k-points, spin-polarised): 7.1 min on 16 vCPUs (AMD EPYC).", "PBEsol single point (15 atoms, 60 k-points, spin-polarised): 20 s on 4 vCPUs (Intel Xeon).", "PBEsol single point (15 atoms, 216 k-points, spin-polarised): 12 s on 16 vCPUs (Intel Xeon).", "PBEsol DFPT Raman tensors and χ⁽²⁾ with their ground state (15 atoms, 75 k-points, 144-point k-mesh for the field's response in a reduced basis, spin-polarised): 47 min on 16 vCPUs (Intel Xeon).", "PBEsol single point with band energies, 2 runs (15 atoms, 216 k-points, spin-polarised): 10 s (bands at 31 k-points) and 22 s (bands at 381 k-points) on 16 vCPUs.", "Together these used 15 vCPU-hours."]}}